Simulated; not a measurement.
{"formula": "Cs2CdSn3Se8", "space_group": "P2_12_12_1", "property": "relaxed structure and ground state", "method": {"name": "r²SCANh", "program": "dft", "in_general": "The crystal is relaxed with density functional theory in a plane-wave PAW code, using r²SCANh, a hybrid of r²SCAN with a tenth of exact exchange, with spin. DFT starts from a learned potential's guess (PET-MAD or PET-OMat) where that lies near the starting structure, and from the starting structure too where the guess goes far. A few collinear magnetic orders are tried wherever a moment survives, and the relaxation keeps the starting symmetry unless such an order lowers it. All this is at 0 K, for perfectly ordered crystals, without zero-point energy, spin–orbit coupling, a Hubbard U or long-range dispersion forces. Here r²SCAN relaxes each crystal first and searches its magnetic orders. r²SCANh then relaxes it again on a coarser k-mesh, and its energy is corrected to the usual mesh by the change that r²SCAN shows between the two. That leaves an error of about 2 meV per atom in an insulator, and up to 20 in a metal. Where both functionals give a crystal no moments and a gap of over 0.15 eV, and r²SCAN shows that the coarser mesh displaces its structure, that is corrected in the same way."}, "values": {"volume_Å3_per_atom": 35.43, "density_g_per_cm3": 4.57, "formation_energy_eV_per_atom": -0.821, "band_gap_eV": 2.29, "least_direct_gap_eV": 2.29, "magnetic_order": "none"}, "structure": {"cell": {"a": 8.042, "b": 13.18, "c": 18.718}, "sites": [["Cs", "4a", 0.2453, 0.195, 0.1566], ["Cs", "4a", 0.2497, 0.8716, 0.052], ["Cd", "4a", 0.0199, 0.999, 0.3477], ["Sn", "4a", 0.0119, 0.478, 0.6528], ["Sn", "4a", 0.2338, 0.4337, 0.9842], ["Sn", "4a", 0.2349, 0.4478, 0.3214], ["Se", "4a", 0.0038, 0.1079, 0.9507], ["Se", "4a", 0.0074, 0.0996, 0.7389], ["Se", "4a", 0.0238, 0.8808, 0.2321], ["Se", "4a", 0.0301, 0.8761, 0.4609], ["Se", "4a", 0.2329, 0.6276, 0.1563], ["Se", "4a", 0.2365, 0.6222, 0.9497], ["Se", "4a", 0.2366, 0.8654, 0.851], ["Se", "4a", 0.2358, 0.6361, 0.357]], "relaxed_in": "r²SCANh", "starting_structure": "a measured one from the Crystallography Open Database", "before_relaxation": {"space_group": "P2_12_12_1", "cell": {"a": 7.934, "b": 12.734, "c": 18.539}, "sites": [["Cs", "4a", 0.2448, 0.1832, 0.1571], ["Cs", "4a", 0.2498, 0.8736, 0.0512], ["Cd", "4a", 0.0209, 0.9972, 0.3468], ["Sn", "4a", 0.01, 0.4796, 0.6529], ["Sn", "4a", 0.2336, 0.427, 0.9847], ["Sn", "4a", 0.2373, 0.4468, 0.3217], ["Se", "4a", 0.0069, 0.115, 0.9499], ["Se", "4a", 0.0128, 0.1049, 0.7381], ["Se", "4a", 0.0255, 0.8781, 0.2302], ["Se", "4a", 0.0344, 0.8698, 0.4599], ["Se", "4a", 0.2333, 0.6292, 0.1587], ["Se", "4a", 0.2357, 0.6217, 0.9516], ["Se", "4a", 0.2375, 0.8613, 0.8516], ["Se", "4a", 0.241, 0.6423, 0.3559]]}}, "measured": ["Measured at an unlisted temperature: a = 7.934 Å, b = 12.734 Å and c = 18.539 Å (Morris et al., Chemistry of Materials, 2013; COD 4001813). The relaxed volume is 5.9% larger. In the measured cell, the relaxed fractional coordinates put every atom within 0.16 Å of its measured place. One Cs atom's nearest Cs in the measured crystal lies at 4.40 Å, and in the relaxed one those two lie 4.69 Å apart. Either the calculation or the measurement may be at fault, since published coordinates are often much less sure than the cell."], "notes_on_the_results": {"notes": ["Relaxed Cs₂CdSn₃Se₈: space group P2_12_12_1, 56 atoms in the primitive cell, 35.43 Å³ per atom, 4.57 g/cm³", "Neighbours: Cs1 has 9 Se at 3.73 to 4.47 Å [2 more Se at 4.63 to 4.72 Å]. Cs2 has 9 Se at 3.76 to 4.15 Å. Cd has 4 Se (2 at 2.65 and 2 at 2.67 Å) [CdSe₄ tetrahedron, angles 98 to 116°]. Sn1, Sn2 and Sn3 have 4 Se at 2.47 to 2.59 Å [SnSe₄ tetrahedron, angles 96 to 118°]. Se1 and Se6 have 2 Sn at 2.55 to 2.59 Å (84 to 100° apart) and 3 Cs at 3.81 to 4.47 Å. Se2 and Se8 have 2 Sn at 2.54 to 2.59 Å (84 to 98° apart) and 2 Cs at 3.95 to 4.25 Å. Se3 and Se7 have 1 Sn at 2.47 to 2.49 Å, 1 Cd at 2.65 to 2.67 Å (Sn–Se–Cd 96 to 101°) and 2 Cs at 3.73 to 3.87 Å. Se4 has 1 Sn at 2.48 Å, 1 Cd at 2.67 Å (Sn–Se–Cd 97°) and 3 Cs (1 at 3.93, 1 at 4.13 and 1 at 4.19 Å). Se5 has 1 Sn at 2.48 Å, 1 Cd at 2.65 Å (Sn–Se–Cd 106°) and 1 Cs at 3.77 Å. The shortest Sn–Sn distance is 3.43 Å and Cd–Sn 3.83 Å.", "Formation energy: −0.821 eV per atom, from bcc Cs (space group Im-3m), hcp Cd (space group P6_3/mmc), grey Sn (space group Fd-3m) and trigonal Se (space group P3_121).", "Magnetism: no moments.", "r²SCAN had relaxed the crystal to 35.48 Å³ per atom.", "Band gap (r²SCANh): 2.29 eV, direct, at Γ. The valence bands are as high at a point near k = (0, 0.22, 0), to within 0.01 eV. On this structure r²SCAN's gap is 1.75 eV, and its least direct gap is 1.76 eV. Here k is in the reciprocal axes of the conventional cell."]}, "run_times": {"this_calculation": ["The learned potential PET-MAD, first guess at the structure, which DFT may not use (56 atoms): 19 s on 4 vCPUs (AMD EPYC).", "r²SCAN single point, 3 runs (56 atoms): from 52 s (6 k-points, spin-polarised) to 2.1 min (24 k-points) on 16 vCPUs (AMD EPYC), summing to 4.3 min.", "r²SCAN single point, 2 runs (56 atoms, 2 k-points): 52 to 65 s each on 4 vCPUs (Intel Xeon).", "r²SCAN relaxation, 5 runs (56 atoms): from 60 s (6 k-points, 2 steps) to 3.5 min (24 k-points, 7 steps) on 16 vCPUs, summing to 10 min.", "r²SCANh relaxation (56 atoms, 2 k-points, 7 steps): 2.7 min on 32 vCPUs (AMD EPYC).", "r²SCANh single point (56 atoms, 2 k-points): 44 s on 32 vCPUs (AMD EPYC).", "r²SCAN single point with band energies, 2 runs (56 atoms, 6 k-points): 3.8 min (bands at 28 k-points) and 4.6 min (bands at 23 k-points) on 16 vCPUs.", "r²SCANh single point with band energies (56 atoms, 4 k-points, bands at 3 k-points): 5.7 min on 32 vCPUs (AMD EPYC).", "Together these used 11 vCPU-hours."]}}